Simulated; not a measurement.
{"formula": "AgCd2GaS4", "space_group": "I-42m", "property": "point defect", "of": {"defect": "S vacancy"}, "method": {"name": "r²SCAN supercell at one k-point, searched from several starting structures in PBEsol, corrected for its size, and set against HSE06's band edges", "program": "VASP 6.6.1, with our DFT code for the band edges and the permittivity, and pydefect 0.10.1 for the correction", "known_error": "Seven anion vacancies' levels were 0.6 eV from measured ones on average; formation energies were 0.5 eV off for Schottky and Frenkel pairs, nearly all in halides, and a like calculation of neutral oxygen vacancies was 0.8 eV off."}, "notes": ["Charges from +2 to −2 were calculated, in a supercell of 48 atoms whose images lie 10.7 Å apart. There, at one mean-value k-point, away from Γ, VASP relaxed 14 defect structures with PBEsol, and then, with r²SCAN, the best at each charge that the defect held. A relaxation stops, often at its first step in the second functional, once it is predicted to gain under 4 meV more in the first or 8 meV in the second, and that gain is counted. One that runs out of steps may have up to 50 meV left. The size correction (after Kumagai and Oba) uses a static permittivity of 9.0 to 9.2 by axis.", "Only the nearest neighbours are listed, so longer bonds may be left out.", "The remaining notes are on the crystal's structure and ground state.", "r²SCAN puts Cu's and Ag's filled d levels too high, so such a compound's gap is typically 0.6 to 1.1 eV too narrow, and can close."], "caution": "Some of these results are doubtful; see the notes after them.", "structure": {"cell": {"a": 5.829, "c": 11.036}, "sites": [["Ag", "2a", 0, 0, 0], ["Cd", "4d", 0, 0.5, 0.25], ["Ga", "2b", 0, 0, 0.5], ["S", "8i", 0.2292, 0.2292, 0.3834]], "relaxed_in": "r²SCAN", "starting_structure": "a calculated one from the Alexandria database"}, "values": {"host_band_gap_eV": 2.1, "stable_charges": [2, 0], "transition_levels": [{"charges": "+2/0", "above_valence_band_eV": 0.93, "below_conduction_band_eV": 1.17}], "formation_energy_with_fermi_level_at_valence_band_top_eV": {"+2": 0.09, "0": 1.95, "-1": 4.05, "-2": 6.55}, "formation_energy_with_fermi_level_in_mid_gap_eV": 1.95, "growth_for_these_energies": {"favours_the_defect": "most", "chemical_potentials_from_elements_at_0_K_eV": {"S": -0.77}, "in_equilibrium_with": ["elemental Ag", "solid CdS from the Materials Project", "solid AgGaS₂ from the Materials Project", "solid CdGa₂S₄ from the Materials Project"]}, "opposite_growth": {"chemical_potentials_from_elements_at_0_K_eV": {"S": 0.0}, "in_equilibrium_with": ["elemental S"], "adds_to_formation_energy_eV": 0.77}}, "ground_state": {"method": "r²SCAN", "program": "our DFT code", "energy_above_hull_meV_per_atom": 1, "magnetic_order": "none"}, "notes_on_the_results": {"notes": ["Aligned by the mean electrostatic potential, HSE06's valence-band top lies 0.46 eV below r²SCAN's, and its conduction-band bottom 0.21 eV above r²SCAN's, whose gap is 1.43 eV with the supercell's settings. Unless it is said below, a deep level stays put while those edges move, so its depth changes by that edge's shift.", "The level (+2/0) takes more than one electron at once (negative U), and there the charge +1 lies 0.43 eV higher with its electron self-trapped (and its self-interaction taken out). No negative state was found to be stable in the gap (though the crossing (0/−1) lies only 0.01 eV inside the conduction band).", "At a charge of +2, its nearest Ga (at first 2.29 Å away) moves about 0.65 Å outwards, its 2 nearest Cd (at first 2.54 Å away) move about 0.7 Å outwards, and its nearest Ag (at first 2.58 Å away) moves about 0.6 Å outwards. At a charge of 0, one Ag atom nearby moves 1.4 Å towards the site, and then has 1 Ga at 2.69 Å, 2 S at 2.84 to 2.87 Å and 2 Cd at 2.88 Å.", "At a charge of −2 it or the atoms near it can rearrange, but the best such structure that was found misses being stable by 0.41 eV where it comes nearest: one Cd atom nearby moves 1.1 Å towards the site, and then has 1 Ga at 2.73 Å, 3 S at 2.79 to 2.97 Å, 1 Ag at 2.86 Å and 1 Cd at 2.97 Å, while one other Cd atom moves 0.8 Å towards the site.", "The following capture's numbers are only for information, and aren't settled, since one of its two states is never stable. At a charge of +1 the defect can capture a hole from the valence-band top, which frees 1.35 eV. The atoms then move, by 6.9 amu^½ Å in mass-weighted distance, and give 0.97 eV to phonons, so the emission peaks at 0.38 eV. Of that relaxation, 0.12 eV is the correction for the cell's size, mostly for the ions' polarisation beyond it. The motion and its forces are only those within the cell. By the forces that set off that motion, the phonons' mean energy is 19 meV, and so the Huang–Rhys factor is 50. That makes the band 0.32 eV wide at half its height in the cold, and 0.54 eV at 300 K. The two states' parabolas cross 0.04 eV up, which is the classical barrier to capture without light. Any error in HSE06's gap passes into these energies. This capture is at the level (+2/+1), 1.35 eV above the valence-band top and 0.75 eV below the conduction-band bottom. That isn't among the levels above, since the state at a charge of +1 misses being stable by 0.43 eV where it comes nearest. In that state the electron traps itself. 37% of its orbital is on one Ga, with 32% in all on three S nearby. The Ga's 3 bonds to S, of 2.20 Å, lengthen by 0.11 Å. The Ga moves 0.72 Å relative to those neighbours.", "With the Fermi level at the valence-band top, the formation energy is 1.44 eV at a charge of +1. By these runs that charge is never stable.", "Another form of this crystal is 2 meV per atom lower, so this one may be unstable to a distortion that this supercell can't hold."]}, "run_times": {"this_property": ["Our DFT code, r²SCAN single point (8 atoms, 75 k-points): 6 s on 4 vCPUs (AMD EPYC).", "Our DFT code, HSE06 single point with band energies (8 atoms, 75 k-points, bands at 2 k-points): 48 s on 16 vCPUs (AMD EPYC).", "Our DFT code, r²SCAN single point with band energies (8 atoms, 5×5×5 k-mesh, bands at 4 k-points): 8 s on 4 vCPUs (AMD EPYC).", "Our DFT code, r²SCAN DFPT Γ-point phonons, permittivity and Born charges with their ground state (8 atoms, 147 k-points, further k-points of its own for the field's response): 43 s on 16 vCPUs (AMD EPYC).", "pydefect, finite-size charge corrections, 18 runs: 2 to 3 s each on 4 vCPUs, summing to 37 s.", "Its runs, timed or not, include those on the perfect crystal, and any on an element, but not those behind its hull of competing phases."]}}